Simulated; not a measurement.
{"formula": "Na3Cu2SbO6", "space_group": "C2/m", "property": "band gap", "method": {"name": "HSE06, without phonons or spin–orbit coupling, but for the values that name the coupling", "program": "dft", "known_error": "In our tests on nine magnetic oxides of copper, HSE06's gap was always wider than the measured one, by 1.4 eV on average."}, "notes": ["Whether the gap is direct is judged in the zone of the magnetic cell, which is twice as large as the crystal's primitive cell and folds its bands.", "Excitations within a partly filled d shell can absorb light far below this gap.", "That is with the moments along c, and is only an estimate, since a magnet's band edges may be other states in the two methods.", "The remaining notes are on the crystal's structure and ground state.", "r²SCAN can choose the wrong magnetic order, or give one to a crystal that really has none."], "structure": {"cell": {"a": 5.741, "b": 8.833, "c": 5.837, "beta": 114.11}, "sites": [["Na", "2a", 0, 0, 0], ["Na", "4g", 0, 0.3272, 0], ["Cu", "4h", 0, 0.1664, 0.5], ["Sb", "2d", 0, 0.5, 0.5], ["O", "4i", 0.2456, 0, 0.6726], ["O", "8j", 0.1997, 0.3357, 0.7239]], "relaxed_in": "r²SCAN", "starting_structure": "a calculated one from the Materials Project"}, "values": {"band_gap_eV": 3.89, "gap_type": "indirect", "least_direct_gap_eV": 3.97, "band_gap_with_spin_orbit_eV": 3.88, "sizes_of_the_largest_moments_within_atomic_spheres_μB": {"Cu": 0.74, "O": 0.13}}, "ground_state": {"method": "r²SCAN", "program": "dft", "energy_above_hull_meV_per_atom": 13, "band_gap_eV": 1.51, "band_gap_with_spin_orbit_eV": 1.51, "magnetic_order": "antiferromagnetic"}, "notes_on_the_results": {"notes": ["The gap with spin–orbit coupling is HSE06's, less the 0.01 eV that the coupling takes from the gap in r²SCAN on this structure."]}, "run_times": {"this_property": ["HSE06 single point with band energies (24 atoms, 32 k-points, bands at 6 k-points, spin-polarised): 66 s on 16 vCPUs (AMD EPYC)."]}}